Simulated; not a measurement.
{"formula": "LaZr2Ga2", "space_group": "I4/mmm", "property": "optical response and colour of a metal", "method": {"name": "r²SCAN", "program": "dft", "known_error": "In our tests on 21 metals, its reflectance near 633 nm missed the measured one by 4 percentage points in the median, but by 19 to 28 in copper, TiN and AuAl₂, and in an earlier test by 38 in VN."}, "notes": ["The spectrum is that of independent particles, without local fields or spin–orbit coupling. The free electrons' damping isn't calculated, but taken as 0.1 eV. The transitions between bands are smeared by 0.1 eV, and their lifetimes, which would smooth peaks and dips, are left out.", "A reflectance is a flat surface's at normal incidence, and the colour is that of its mirror reflection in daylight. They and ε are means over polarisations. The film is free-standing and has that mean ε, and the sunlight is AM1.5G. The sphere is far smaller than the wavelength, and a value for a range is a mean over photon energy. The dip is the lowest clear local minimum from 390 to 750 nm, and its place is only rough.", "These are the figures of the magnetic order that is given, and can change much with that order. The plasma energy and colour can be far off if the moments are false. r²SCAN misplaces the f levels of La, so the transitions from or to them are unreliable.", "The lowest plasmon is taken as the first energy at which ε₁ rises through zero with an ε₂ under 2, or under 5 if that zero is sharp. The strongest peak of energy loss can lie far higher. Over 8 eV ε₁ often grazes zero, so the plasmon can be many eV wide, and another zero could have counted. Its energy hasn't been tested against measurement.", "The remaining notes are on the crystal's structure and ground state.", "r²SCAN can give a metal moments that are too large, or that the real one lacks, and can choose the wrong order."], "caution": "The crystal's structure or ground state is in some doubt; see the notes after the results.", "values": {"unscreened_plasma_energy_of_free_electrons_eV": 3.96, "least_unscreened_plasma_energy_over_polarisations_eV": 3.73, "polarisation_of_plasmon_and_onset": "along c", "lowest_plasmon_eV": 13.55, "interband_onset_eV": null, "reflectance_percent": {"450 nm": 46, "550 nm": 49, "633 nm": 42, "650 nm": 42}, "permittivity_at_633_nm": {"ε1": 5.0, "ε2": 13}, "dip_in_reflectance": {"wavelength_nm": 660, "reflectance_percent": 42}, "interband_ε2": {"0.5 eV": 36, "0.75 eV": 29, "1 eV": 28, "1.25 eV": 18, "1.5 eV": 13, "2 eV": 13, "3 eV": 12, "5 eV": 7.3}, "colour_CIELAB": {"L*": 75, "a*": -5, "b*": 1, "C*": 5}, "sunlight_absorbed_by_an_opaque_piece_percent": 47, "daylight_through_a_10_nm_film_percent": 28, "width_of_hyperbolic_range_eV": 0.0, "absorption_of_a_small_sphere_in_water_um2_per_um3": {"400 to 700 nm": 17, "700 to 1350 nm": 8.3}, "mean_interband_ε2_from_800_to_2500_nm": 24}, "structure": {"cell": {"a": 4.37, "c": 12.563}, "sites": [["La", "2a", 0, 0, 0], ["Zr", "4d", 0, 0.5, 0.25], ["Ga", "4e", 0, 0, 0.3987]], "relaxed_in": "r²SCAN", "starting_structure": "a calculated one from the Alexandria database"}, "ground_state": {"method": "r²SCAN", "program": "dft", "energy_above_hull_meV_per_atom": 114, "magnetic_order": "ferromagnetic", "kind_of_order_is_decided_in_this_method": false}, "notes_on_the_results": {"notes": ["The free electrons' plasma energy is 3.96 eV (3.7 across c and 4.4 along c). The plasmon is given for light polarised along c, where the crystal conducts best. That polarisation's ε₁ first rises through zero at 1.87 eV, but with an ε₂ of 14 that is too damped to count as a plasmon. The lowest zero that is sharp, or has little loss, is the plasmon at 13.55 eV.", "Up to 8 eV, the mean ε₂ of the transitions between bands has local peaks of 16 at 2.2 eV and 10 at 5.6 eV. For light polarised along c, the ε₂ of the transitions between bands is already over 1 at 0.3 eV, the lowest energy that is looked at, so no onset is given. A clear window, in which it stays under 1 just above the plasmon, is looked for only where the plasmon lies under 5 eV.", "At 633 nm, depending on the polarisation, it reflects 39% across c and 48% along c, a contrast of 9 points.", "The absorption of a small sphere of it in water has no strong, clear peak between 0.5 and 5 eV, but rises to 50 μm² per μm³ by 5 eV. The sphere's plasmon needs ε₁ near −3.5 and a small ε₂.", "From 2.05 eV to 2.97 eV, ε₁ is negative for one polarisation and positive for another, and that is the widest of several such stretches. But to count as hyperbolic it has to be larger in size than ε₂ in both, and no such range is 0.05 eV wide. Within that stretch it comes nearest at 2.31 eV, where ε is 4.9 + 18i across c and −3.4 + 13i along c.", "The remaining notes are on the crystal's structure and ground state.", "The magnetic order is undecided, since the lowest states are too close to rank with confidence."]}, "run_times": {"this_property": ["r²SCAN single point with independent-particle optics (5 atoms, 1,024 k-points, 89 bands, k·p interpolation between the k-points, spin-polarised): 2.0 min on 4 vCPUs (AMD EPYC)."]}}